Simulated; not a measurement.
{"formula": "Bi2NiGaO6", "space_group": "R3", "property": "magnetic ordering temperature, exchange couplings and magnons", "method": {"name": "r²SCAN linear response, with a classical Monte Carlo", "program": "The DFT code and UppASD 6.0.2"}, "notes": ["These values belong to the calculated collinear order, which may well not be the real one, and another order would have others.", "The spins are turned slightly, with all the electrons free to relax, and the energy is mapped on E = −Σ J e·e over pairs of unit vectors, so a positive J favours parallel spins.", "The magnons are from linear spin-wave theory without anisotropy.", "The response leaves out the U with which the crystal was relaxed.", "The Curie–Weiss temperature is much rougher than an ordering temperature, and can have the wrong sign where couplings compete.", "A coupling's neighbours are the number of such pairs that an atom of its first site has, on average.", "With the same couplings, quantum spins S would have mean-field and Curie–Weiss temperatures (S + 1)/S times as large as these classical ones.", "An element's sites are numbered as they come in the structure.", "The values leave out spin–orbit coupling.", "The remaining notes are on the crystal's structure and ground state.", "In our tests on oxides of divalent Mn or Ni, the gap in r²SCAN with a U was mostly too narrow, by up to 1.8 eV.", "r²SCAN+U can choose the wrong magnetic order, or give one to a crystal that really has none."], "caution": "Some of these results are doubtful; see the notes after them.", "values": {"neel_temperature_K": 46, "mean_field_temperature_K": 61, "curie_weiss_temperature_K": -78, "model_keeps_the_order": true, "magnon_bandwidth_meV": 22, "fastest_magnon_speed_km_per_s": 14, "slowest_magnon_speed_km_per_s": 9.4, "mean_spins_with_what_they_induce_μB": {"Ni": 2.38}, "chief_couplings": [{"pair": "Ni–Ni", "distance_Å": 5.51, "neighbours": 4, "spins": "opposed", "J_meV": -2.19}, {"pair": "Ni–Ni", "distance_Å": 5.51, "neighbours": 2, "spins": "parallel", "J_meV": -0.74}, {"pair": "Ni–Ni", "distance_Å": 5.64, "neighbours": 4, "spins": "parallel", "J_meV": 0.57}, {"pair": "Ni–Ni", "distance_Å": 5.64, "neighbours": 2, "spins": "opposed", "J_meV": -0.32}, {"pair": "Ni–Ni", "distance_Å": 7.88, "neighbours": 6, "spins": "opposed", "J_meV": -1.57}, {"pair": "Ni–Ni", "distance_Å": 9.54, "neighbours": 6, "spins": "67% opposed", "J_meV": {"from": -1.06, "to": -0.75}}, {"pair": "Ni–Ni", "distance_Å": 9.61, "neighbours": 12, "spins": "33% opposed", "J_meV": {"from": -0.26, "to": 0.22}}, {"pair": "Ni–Ni", "distance_Å": 11.01, "neighbours": 6, "spins": "parallel", "J_meV": 0.6}]}, "structure": {"cell": {"a": 5.507, "c": 13.96}, "sites": [["Bi", "3a", 0, 0, 0], ["Bi", "3a", 0, 0, 0.4935], ["Ni", "3a", 0, 0, 0.216], ["Ga", "3a", 0, 0, 0.7169], ["O", "9b", 0.0813, 0.7203, 0.2852], ["O", "9b", 0.0963, 0.3469, 0.7818]], "relaxed_in": "r²SCAN+U (U = 2.4 eV on Ni)", "starting_structure": "a calculated one from the Alexandria database"}, "ground_state": {"method": "r²SCAN+U", "program": "dft", "energy_above_hull_meV_per_atom": 91, "magnetic_order": "antiferromagnetic", "kind_of_order_is_decided_in_this_method": false}, "notes_on_the_results": {"notes": ["In this calculation it is an insulator, with a gap of 0.33 eV. That is judged on a k-mesh, between whose points so narrow a gap may close. The moments on Bi1 (0.12 μB) and O1 (0.21 μB) count as induced, and not as spins. Induced moments are by Hirshfeld's partitioning.", "All of one atom's couplings add up to: Ni +22.6 meV. In such a sum each counts as positive where it favours this order. The model fades them out between 7 and 14 Å, and each sum is of the faded ones, though the chief couplings are given whole. Pairs that the crystal's symmetry relates have different couplings in this order, which no Heisenberg model on a rigid lattice would give. The couplings are therefore averaged for all but the magnons, and then add up to: Ni +15.7 meV. In the model, parallel spins lie 18 meV per spin above this order, with the structure held.", "In the model this order is stable against every small turn, so no spiral, canting or other order lies lower.", "The order's stiffness depends on distant couplings, which fade out of the model between 7 and 14 Å, so the Monte Carlo's figure is rough.", "The response is on a k-mesh of 108 points, with a smearing of 0.05 eV.", "For Cr, Mn, Fe and Ni, r²SCAN's couplings are usually too strong (judging by Alaei et al., arXiv:2504.15764). Classical spins order too low, which partly hides that in the temperature.", "The remaining notes are on the crystal's structure and ground state.", "The magnetic order is undecided, since the states that were compared may fill their orbitals differently."]}, "run_times": {"this_property": ["r²SCAN single point (20 atoms, 75 k-points, spin-polarised, light settings): 39 s on 16 vCPUs (AMD EPYC).", "r²SCAN single point with exchange couplings (20 atoms, 108 k-points, spin-polarised): 12 min on 16 vCPUs (Intel Xeon).", "UppASD, classical Heisenberg Monte Carlo temperature scan with the model's ground state and spin waves (2 spins and 86 couplings per cell, supercells of some thousands of spins): 1.9 min on 2 vCPUs (AMD EPYC).", "Together these used 3.5 vCPU-hours."]}}